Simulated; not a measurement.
{"formula": "Y(SeO3)F", "space_group": "P2_1/m", "property": "Seebeck coefficient against doping and temperature", "of": {"carriers": "electrons"}, "method": {"name": "Boltzmann equation at a constant relaxation time, on r²SCAN's bands with spin–orbit coupling", "program": "The DFT code and BoltzTraP2 26.3.1"}, "notes": ["BoltzTraP2 interpolated the bands from 220 k-points that symmetry leaves distinct, and misses further points near the edges by about 1 meV.", "Each mass is that of one parabolic band with as many electrons and the same conductivity or Seebeck coefficient.", "The values without an axis are for grains of all orientations side by side. In so low a symmetry the axes are the conductivity's principal ones, which are found anew at each doping and temperature.", "While one sign of carrier conducts, the coefficient depends on how the relaxation time changes with energy, and not on its length. The second set of values has scattering in proportion to the density of states, which in doped crystals missed measurements by more, nearly always falling short, and sometimes had the wrong sign.", "Doping only moves the Fermi level in the static crystal's bands, which is crude at 10²¹ per cm³. Phonon drag and polarons are left out, and whether the crystal can be so doped or so heated isn't calculated.", "The remaining notes are on the crystal's structure and ground state.", "A real form can lie above another if it is made at high pressure or temperature. DFT can also misrank two forms, as r²SCAN puts rutile above anatase, and hcp Co above bcc.", "The gap in r²SCAN is typically 20 to 30% too narrow, by our tests."], "caution": "Some of these results are doubtful; see the notes after them.", "structure": {"cell": {"a": 4.387, "b": 7.013, "c": 6.562, "beta": 95.62}, "sites": [["Y", "2e", 0.0397, 0.25, 0.1326], ["Se", "2e", 0.8175, 0.25, 0.6486], ["O", "2e", 0.0777, 0.25, 0.4796], ["O", "4f", 0.0564, 0.574, 0.1806], ["F", "2e", 0.5392, 0.25, 0.1412]], "relaxed_in": "r²SCAN", "starting_structure": "a calculated one from the Materials Project"}, "values": {"net_doping_per_cm3": [1e+18, 1e+19, 1e+20, 1e+21], "seebeck_coefficient_microvolt_per_K": {"300 K": [-592, -395, -204, -63], "600 K": [-682, -484, -289, -118], "900 K": [-736, -538, -341, -158]}, "seebeck_coefficient_with_scattering_by_density_of_states_microvolt_per_K": {"300 K": [-543, -346, -162, -28], "600 K": [-628, -430, -236, -66], "900 K": [-678, -479, -283, -104]}, "seebeck_coefficient_by_axis_microvolt_per_K": {"best conducting": {"300 K": [-590, -393, -202, -61], "600 K": [-682, -484, -290, -125], "900 K": [-742, -544, -348, -169]}, "second": {"300 K": [-588, -391, -201, -63], "600 K": [-677, -479, -284, -110], "900 K": [-726, -528, -331, -146]}, "third": {"300 K": [-610, -412, -220, -70], "600 K": [-696, -497, -301, -122], "900 K": [-742, -543, -346, -156]}}, "conductivity_over_relaxation_time_1e18_per_ohm_m_s": {"300 K": [0.015, 0.15, 1.5, 14], "600 K": [0.014, 0.14, 1.4, 13], "900 K": [0.013, 0.13, 1.3, 12]}, "conductivity_over_relaxation_time_by_axis_1e18_per_ohm_m_s": {"best conducting": {"300 K": [0.02, 0.2, 1.9, 17], "600 K": [0.018, 0.18, 1.8, 16], "900 K": [0.017, 0.17, 1.7, 16]}, "second": {"300 K": [0.02, 0.2, 1.9, 17], "600 K": [0.018, 0.18, 1.8, 16], "900 K": [0.016, 0.16, 1.6, 14]}, "third": {"300 K": [0.0061, 0.062, 0.64, 7.0], "600 K": [0.0066, 0.066, 0.66, 6.5], "900 K": [0.0063, 0.063, 0.63, 5.9]}}, "fermi_level_above_the_conduction_band_bottom_eV": {"300 K": [-0.11, -0.05, 0.02, 0.16], "600 K": [-0.28, -0.16, -0.04, 0.14], "900 K": [-0.48, -0.3, -0.11, 0.11]}, "conductivity_mass_in_electron_masses": {"300 K": [1.9, 1.9, 1.9, 2.1], "600 K": [2.0, 2.0, 2.0, 2.2], "900 K": [2.2, 2.2, 2.2, 2.4]}, "seebeck_mass_in_electron_masses": {"300 K": [2.1, 2.1, 2.1, 2.2], "600 K": [2.2, 2.2, 2.2, 2.2], "900 K": [2.2, 2.2, 2.2, 2.2]}, "highest_power_factor_over_relaxation_time_1e10_W_per_m_K2_s": {"300 K": 7.0, "600 K": 18, "900 K": 29}, "doping_at_that_power_factor_per_cm3": {"300 K": 3e+20, "600 K": 7e+20, "900 K": 1e+21}, "seebeck_coefficient_at_that_power_factor_microvolt_per_K": {"300 K": -137, "600 K": -140, "900 K": -158}, "gap_of_these_bands_eV": 4.45}, "ground_state": {"method": "r²SCAN", "program": "dft", "energy_above_hull_meV_per_atom": 11, "magnetic_order": "none"}, "notes_on_the_results": {"notes": ["The bands have a gap of 4.45 eV, against a gap of 4.46 eV without spin–orbit coupling.", "Within 0.3 eV of their bottom, the conduction bands have minima at the zone-boundary point k = (0.5, 0, −0.5) (one valley). Here k is in the reciprocal axes of the conventional cell. Valleys with a barrier of under 15 meV between them count as one.", "The highest power factor is sought among the dopings of 10¹⁷ to 10²¹ per cm³ that give the coefficient the carriers' own sign, and leave the Fermi level within 0.5 eV of the gap. At 900 K it is still rising at one of those limits.", "The remaining notes are on the crystal's structure and ground state.", "Another structure of this formula, one from the Materials Project in space group P2_1/c, lies 7 meV per atom below the crystal."], "on_the_method": {"known_error": "In our only tests with gaps over 1 eV in r²SCAN, on three oxides and TiCoSb, whose gaps reach 2.2 eV, it fell short of all 14 measured coefficients, typically by a third."}}, "run_times": {"this_property": ["r²SCAN+SOC single point with band energies, 2 runs (12 atoms, 48 k-points): 18 s (bands at 66 k-points) and 31 s (bands at 194 k-points) on 16 vCPUs (AMD EPYC).", "BoltzTraP2, band interpolation and Boltzmann transport (12 atoms, 8 bands, 220 irreducible k-points): 6 s on 4 vCPUs (AMD EPYC).", "BoltzTraP2, band interpolation and search for valleys (12 atoms, 8 bands, 220 irreducible k-points): 3 s on 4 vCPUs (AMD EPYC).", "Together these used 14 vCPU-minutes."]}}